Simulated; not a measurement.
{"formula": "CsLaP4O12", "space_group": "P2_1", "property": "refractive index and optical absorption", "method": {"name": "r²SCAN by independent particles, moved to HSE06's gap, without excitons, local fields, phonons or spin–orbit coupling", "program": "dft", "known_error": "In our tests on 54 crystals with direct gaps over 1.2 eV, it missed the refractive index measured below the gap by 3% on average, while Abbe numbers were about a quarter too high, and absorption near the edge was often only half the measured."}, "notes": ["r²SCAN misplaces the f levels of La, so the transitions from or to them are unreliable.", "The onsets share the error of HSE06's gap. In our tests on 19 crystals other than halides to which it gave over 6 eV, HSE06 missed the measured gap, mostly an edge of absorption, by 0.65 eV on average, and was usually too narrow.", "Coordinates of k are in the reciprocal axes of the conventional cell.", "The remaining notes are on the crystal's structure and ground state.", "The gap in r²SCAN is typically 20 to 30% too narrow, by our tests."], "caution": "Some of these results are doubtful; see the notes after them.", "structure": {"cell": {"a": 7.262, "b": 9.34, "c": 8.883, "beta": 99.41}, "sites": [["Cs", "2a", 0.173, 0.0025, 0.1777], ["La", "2a", 0.2968, 0.837, 0.6973], ["P", "2a", 0.1479, 0.4621, 0.5441], ["P", "2a", 0.1956, 0.41, 0.2278], ["P", "2a", 0.4158, 0.6111, 0.072], ["P", "2a", 0.4392, 0.2299, 0.6267], ["O", "2a", 0.0038, 0.8674, 0.8161], ["O", "2a", 0.0355, 0.8883, 0.4897], ["O", "2a", 0.1591, 0.5979, 0.6316], ["O", "2a", 0.2281, 0.4917, 0.3893], ["O", "2a", 0.2291, 0.5382, 0.1157], ["O", "2a", 0.2926, 0.3546, 0.6406], ["O", "2a", 0.3445, 0.2999, 0.2312], ["O", "2a", 0.3458, 0.0893, 0.5931], ["O", "2a", 0.3557, 0.6826, 0.924], ["O", "2a", 0.424, 0.783, 0.4676], ["O", "2a", 0.427, 0.0068, 0.9102], ["O", "2a", 0.4559, 0.7346, 0.1984]], "relaxed_in": "r²SCAN", "starting_structure": "a measured one from the Crystallography Open Database"}, "values": {"refractive_index_at_long_wavelengths": 1.56, "electronic_permittivity": 2.44, "refractive_index_at_589_nm": 1.57, "birefringence_at_long_wavelengths": 0.009, "birefringence_at_589_nm": 0.01, "abbe_number": 73, "onset_of_direct_absorption_at_1_per_μm_eV": 7.18, "onset_above_band_gap_eV": 0.01, "onset_of_direct_absorption_at_10_per_μm_eV": 7.69, "direct_absorption_at_589_nm_per_μm": 0, "efficiency_of_an_ideal_solar_cell_0.5_μm_thick_by_direct_absorption_percent": 0.0}, "ground_state": {"method": "r²SCAN", "program": "dft", "energy_above_hull_meV_per_atom": 0, "magnetic_order": "none"}, "notes_on_the_results": {"notes": ["Every transition is moved up by 1.11 eV, which makes the least direct gap 7.18 eV, as in HSE06. That is also its band gap, to within 0.02 eV.", "The transition across r²SCAN's least direct gap, at a point near k = (0.16, 0.22, 0.4), is weak: its Kane energy 2|p|²/m is 0.09 eV, as a mean over polarisations. That is summed over the 6 transitions within about 0.03 eV of the lowest. The first transition at that point whose mean Kane energy is 1 eV or more lies 2.25 eV higher.", "Up to 14 eV, the mean ε₂, smoothed, has peaks of 0.53 at 7.8 eV and 2.5 at 10.6 eV.", "Spin–orbit coupling, which is left out, narrows the band gap by 0.09 eV, and may move the onsets by as much."]}, "run_times": {"this_property": ["HSE06 single point with band energies (36 atoms, 12 k-points, bands at 9 k-points): 1.7 min on 16 vCPUs (AMD EPYC).", "r²SCAN single point with independent-particle optics, 2 runs (36 atoms, 36 k-points): 34 s (1 k-point for the optics, 105 empty bands) and 10 min (153 empty bands) on 16 vCPUs (AMD EPYC).", "Together these used 3.3 vCPU-hours."]}}